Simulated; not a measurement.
{"property": "capture of carriers at a defect's level", "host": "α-Al₂O₃", "formula": "Al2O3", "space_group": "R-3c", "defect": "Zn on a site of Al next to an interstitial Cu", "symbol": "Zn_Al–Cu_i", "level": "(0/-1)", "method": "Every value is calculated by DFT, and not measured, in our plane-wave PAW DFT code. Each is under its method's name: the screened hybrid HSE06; DD-r²SCAN, which is r²SCAN with a share of 1/ε∞ = 0.322 of unscreened exact exchange; the middle-range hybrid HISS; or plain r²SCAN, whose gap is too narrow. The cell has 190 sites, on r²SCAN's lattice, with one mean-value k-point and smooth cutoffs centred on 510 eV (HSE06 and HISS) and 540 eV (DD-r²SCAN and r²SCAN). Each charge's start came from a search of many sites, shapes and spins in r²SCAN and HSE06, on an earlier build. HSE06 relaxed those starts. To find two states that a downhill path joins, one charge's structure is then given the other charge and relaxed. Each method relaxed both states at those spins, and followed each along the line through the minima, with closed shells kept unpolarised. Lower electronic states were searched for at both minima's structures, and not at the other points. The points take a looser SCF tolerance than the default, which moved a test's energy by under 0.2 meV. Where the carrier leaves its orbital on the defect, the difference of the two curves is extended as a straight line. Levels have Kumagai and Oba's correction (Phys. Rev. B 89, 195205), and count from that method's own band edges. The ions beyond the cell are added, as a second vibration that a point charge displaces, to the relaxation energies, Huang–Rhys factors, light, barriers and cross-sections. Cross-sections follow Alkauskas, Yan and Van de Walle (Phys. Rev. B 90, 075202), on each method's anharmonic curves. All take HSE06's electron–phonon coupling with the bands within 26 meV of the edge, uncorrected for the cell's charge, and a point charge's Sommerfeld factor at HSE06's harmonic mean mass. That analysis is by our own code. There is no spin–orbit coupling, dispersion term, vibrational entropy or narrowing of the gap by vibrations.", "lab_check": {"result": "This kind missed most of the marks that were set before it was compared with measurements. Only its levels passed. The figures are HSE06's, mostly for Si, Ge and GaN, and no gate oxide or silicon nitride was checked.", "levels": "Passed in HSE06 and DD-r²SCAN, and missed in the other two. 55 of 57 were found, and missed by 0.13 eV on average (10% of the gap), and by up to 0.67. DD-r²SCAN's missed by 0.13, HISS's by 0.18 and r²SCAN's by 0.28. Differences within a host missed by 0.14 eV, which is 90% of their mean size, though those over 0.2 eV had the right sign in 93% of pairs. The only three in oxides (Ga₂O₃ and ZnO) were all about 0.4 eV too shallow (34 to 71% of their depth). HSE06's gaps of GaN and AlN are 8% too narrow, and the other hybrids' 5 to 16% too wide. Oxides' gaps may be further off.", "relaxation_energies": "Missed. 20 were too large by 0.17 eV on average (53% of the measured mean), as an offset and not a factor, and the other hybrids' were larger still. In GaN about 0.07 eV of that comes from how the measured ones are defined. Changes within a host were good to 28%, and those over 0.1 eV had the right sign in 96% of pairs. Ten phonon energies were 37% too low, largely as they leave out the ions beyond the cell.", "light": "Missed. All 16 energies were too low, by 0.45 eV on average (17%; DD-r²SCAN's missed by 12% and HISS's by 11%) and by up to 1.3 in ZnO, though changes over 0.2 eV within a host all had the right sign. Ten widths in GaN were within 11% on average, but their order was unreliable.", "cross_sections": "Missed badly. 30 of 44 got a value. The 16 that release under three times their relaxation energy were off by a median factor of 10, and by up to 10⁵. The other 14 were off by a median factor of about 6,000, and by up to 10¹⁰ or more, nearly all too low, as were all 7 at attractive centres.", "barriers": "Missed. The cross-sections' own had a value for only 11, which missed by 0.02 eV on average, or as much as their size. Of the 16 classical barriers on the curves, 8 were under 0.1 eV, and the rest were 0.12 to 2.3 eV. So a high barrier or a small cross-section here doesn't show that the real capture is slow."}, "known_error": "A random sample, of 69 levels of 25 defects, was repeated in HSE06 in a cell about twice as large, at one k-point. In gaps over 2 eV the levels moved by 0.3% of the gap on average, the relaxation energies by 1.5% of their mean and the barriers by 5% of theirs. In narrower gaps those were 1.3%, 7% and 27%, the last mostly in a few cases. Cross-sections typically moved under twofold, but at worst by over 10⁵ (in Ge). By the later, fuller set of those repeats, about one in nine distances between the minima, and one in seven Huang–Rhys factors, moved by 10% or more. Searching 26 crossings in all coordinates changed their barriers by about 20% of their mean, and lowered 5 by over 0.1 eV. In a small cell, VASP's HSE06 repeated 172 sums of the two relaxation energies to 0.3% of their mean in the wider gaps, and to 0.5% in the narrower. In one more it ended in another electronic state, and was 55% higher. A barrier that rests on an extended curve is rough. Searching 61 defects again, with three times the random moves, found a lower state at 7 of their 183 stable charges (4%).", "definitions": "Q is the mass-weighted distance along the straight line from the higher charge's minimum (x = 0) to the lower's (x = 1). A charge's relaxation energy is its energy at the other's structure above its own minimum. Its phonon energy is from the cell's curvature along Q about that minimum, and its Huang–Rhys factor counts the phonons in its relaxation. A barrier on the curves is the least classical energy at which the two states meet, with the carrier at its band's edge. Tunnelling or a crossing off the line can make a real activation energy far lower, and a repulsive centre's field adds to it. Marcus's is (released − λ)²/4λ, for the mean relaxation energy λ, where the two are within twofold. A capture is inverted if it releases more than the final charge's relaxation energy. Light's energies are vertical ones, between the level and that band's edge. They're given where they lie in the gap and both charges keep the carrier on the defect, and don't show that it glows. A width is at half height, for a Gaussian. It takes one vibration along the line for all those in the cell, and so is narrower than they would give wherever soft and stiff ones both take part. A cross-section is for direct capture by many phonons alone, into one final structure, and is the coefficient over √(3kT/m), with the density-of-states mass. It leaves out capture through excited or hydrogen-like states, other vibrations, Auger capture and light, so a real one can be far larger. The carrier is taken to be in its band, though many oxides trap holes by themselves. A host's atom between the sites, with an empty site beside it, has sometimes just swung aside by about 1 Å, with its bonds whole. A small v is a vacancy.", "notes_with_values_in_HSE06_unless_they_name_another_method": ["Some of these results are doubtful; see the notes after them."], "band_gap_eV": {"HSE06": 8.11, "DD-r²SCAN": 10.15, "HISS": 9.45, "r²SCAN": 7.15}, "level_above_valence_band_eV": {"HSE06": 7.66, "DD-r²SCAN": 8.68, "HISS": 8.3, "r²SCAN": 6.76}, "distance_between_the_minima_u½Å": {"HSE06": 10.2, "DD-r²SCAN": 10.53, "HISS": 10.12, "r²SCAN": 9.03}, "longest_move_of_an_atom_Å": {"HSE06": 0.98, "DD-r²SCAN": 1.01, "HISS": 0.98, "r²SCAN": 0.87}, "part_of_each_relaxation_energy_from_ions_beyond_the_cell_eV": 0.39, "states": [{"charge": 0, "net_spin_μB": 0, "structure_in_HSE06": "One Zn lies 0.39 Å from a 6-fold site of Al, with 6 O at 1.89 to 2.32 Å. One Cu lies between the sites, with 6 O at 2.01 to 2.13 Å and 2 Al at 2.18 to 2.29 Å. Those two atoms are 4.80 Å apart.", "relaxation_energy_eV": {"HSE06": 2.64, "DD-r²SCAN": 2.76, "HISS": 2.73, "r²SCAN": 2.48}, "phonon_energy_meV": {"HSE06": 23, "DD-r²SCAN": 23, "HISS": 23, "r²SCAN": 23}, "Huang_Rhys_factor": {"HSE06": 100.0, "DD-r²SCAN": 100.0, "HISS": 100.0, "r²SCAN": 95.0}}, {"charge": -1, "net_spin_μB": 1, "structure_in_HSE06": "One Al lies between the sites, with 3 O at 1.72 Å. One Zn lies between the sites, with 6 O at 1.94 to 2.45 Å and 1 Al at 2.36 Å. One Cu lies 0.99 Å from a 6-fold site of Al, with 3 O at 1.90 Å and 1 Al at 2.42 Å. A 6-fold site of Al is empty, 1.22 Å from the Al, 1.14 Å from the Zn and 3.64 Å from the Cu.", "relaxation_is_a_rough_one_from_an_extended_curve_in": "HSE06, DD-r²SCAN, HISS and r²SCAN", "relaxation_energy_eV": {"HSE06": 2.23, "DD-r²SCAN": 2.72, "HISS": 2.7, "r²SCAN": 2.24}, "phonon_energy_meV": {"HSE06": 22, "DD-r²SCAN": 22, "HISS": 23, "r²SCAN": 22}, "Huang_Rhys_factor": {"HSE06": 88.0, "DD-r²SCAN": 110.0, "HISS": 110.0, "r²SCAN": 87.0}}], "electron_capture": {"reaction": "Zn_Al–Cu_i(0) + e⁻ → Zn_Al–Cu_i(-1)", "centre": "neutral", "energy_released_eV": {"HSE06": 0.46, "DD-r²SCAN": 1.47, "HISS": 1.14, "r²SCAN": 0.39}, "barrier_rests_on_an_extended_curve_in": "HSE06, DD-r²SCAN, HISS and r²SCAN", "Marcus's_barrier_eV": {"HSE06": 0.4, "DD-r²SCAN": 0.15, "HISS": 0.23, "r²SCAN": 0.41}, "absorbed_light_that_frees_the_carrier_eV": {"HSE06": 3.1, "DD-r²SCAN": 4.23, "HISS": 3.87, "r²SCAN": 2.87}, "direct_multiphonon_cross_section_at_300_K_cm²": {"HSE06": 3.4e-24, "DD-r²SCAN": 2.2e-18, "HISS": 4.9e-21, "r²SCAN": 2.6e-23}, "its_range_among_the_hybrids_in_decades": 5.8, "in_HSE06": {"coupling_eV_per_u½Å": 0.045, "coupling_taken_at": "Zn_Al–Cu_i(-1)", "Sommerfeld_factor_at_300_K": 1.0, "coefficient_at_300_K_cm³_per_s": 6.4e-17, "cross_section_cm²": {"150 K": "under 1e-24", "450 K": 6.2e-21}}}, "hole_capture": {"reaction": "Zn_Al–Cu_i(-1) + h⁺ → Zn_Al–Cu_i(0)", "centre": "attractive", "energy_released_eV": {"HSE06": 7.66, "DD-r²SCAN": 8.68, "HISS": 8.3, "r²SCAN": 6.76}, "barrier_on_the_curves_eV": {"HSE06": "over 2.5", "DD-r²SCAN": "over 2.5", "HISS": "over 2.5", "r²SCAN": "over 2.5"}, "Marcus's_barrier_eV": {"HSE06": "over 2.5", "DD-r²SCAN": "over 2.5", "HISS": "over 2.5", "r²SCAN": 2.06}, "emitted_light_eV": {"HSE06": 5.01, "DD-r²SCAN": 5.92, "HISS": 5.58, "r²SCAN": 4.28}, "its_width_at_0_K_eV": {"HSE06": 0.54, "DD-r²SCAN": 0.54, "HISS": 0.55, "r²SCAN": 0.56}, "doubts_on_the_cross_section": "An attractive centre often captures much faster through its hydrogen-like states.", "direct_multiphonon_cross_section_at_300_K_cm²": {"HSE06": "under 1e-24", "DD-r²SCAN": "under 1e-24", "HISS": "under 1e-24", "r²SCAN": "under 1e-24"}, "in_HSE06": {"coupling_eV_per_u½Å": 0.02, "coupling_taken_at": "Zn_Al–Cu_i(-1)", "Sommerfeld_factor_at_300_K": 15.0}}, "agreement_between_methods": {"the_level_lies": {"in the gap's upper half": "HSE06, DD-r²SCAN, HISS and r²SCAN"}, "the_lower_barrier_on_the_curves_is": {"the electron's": "HSE06, DD-r²SCAN, HISS and r²SCAN"}, "the_electron's_capture_is": {"not inverted": "HSE06, DD-r²SCAN, HISS and r²SCAN"}, "the_hole's_capture_is": {"inverted": "HSE06, DD-r²SCAN, HISS and r²SCAN"}, "range_of_λ_among_the_hybrids_as_percent_of_its_mean": 12}, "atoms_in_HSE06": {"orbital_that_takes_the_carrier": "By Löwdin's projections at x = 0.44 and one k-point, which can make like atoms differ, it has 26% on Zn1 (mostly s) and 14% on Al1 (mostly s), and 9% on the half of the atoms that is furthest from the defect.", "bonds_and_near_distances_that_change_most_Å_from_0_to_-1": ["Al1–O5 2.145 → 3.000", "Al1–O6 2.146 → 3.000", "Al1–O4 2.146 → 3.000", "O11–Zn1 2.324 → 3.061", "O10–Zn1 2.324 → 3.061", "O12–Zn1 2.324 → 3.061"], "columns": "atom | place at x = 0, in Å from the defect's middle | move to x = 1, in Å | moments at x = 0 and 1, in μB | Bader charges likewise", "nearest_atoms": ["Zn1 | 0.00 0.00 -2.40 | 0.00 0.00 -0.71 | 0.00 0.28 | 1.36 0.78", "Cu1 | 0.00 0.00 2.40 | 0.00 0.00 -0.73 | 0.00 0.00 | 0.55 0.61", "O1 | -1.02 1.52 -2.89 | -0.05 0.08 0.00 | 0.00 0.07 | -1.63 -1.64", "O2 | -0.80 -1.64 -2.89 | -0.05 -0.08 0.00 | 0.00 0.07 | -1.63 -1.64", "O3 | 1.82 0.13 -2.89 | 0.10 0.00 0.00 | 0.00 0.07 | -1.63 -1.64", "O4 | 1.76 -0.10 1.44 | 0.13 -0.04 0.12 | 0.00 0.00 | -1.66 -1.64", "O5 | -0.96 -1.48 1.44 | -0.10 -0.09 0.12 | 0.00 0.00 | -1.66 -1.64", "O6 | -0.80 1.57 1.44 | -0.03 0.14 0.12 | 0.00 0.00 | -1.66 -1.64", "O7 | 0.91 1.41 3.71 | 0.01 -0.03 -0.02 | 0.00 0.00 | -1.69 -1.73", "O8 | 0.77 -1.49 3.71 | -0.03 0.01 -0.02 | 0.00 0.00 | -1.69 -1.73", "O9 | -1.68 0.08 3.71 | 0.02 0.03 -0.02 | 0.00 0.00 | -1.69 -1.73", "Al1 | 0.00 0.00 0.22 | 0.00 0.00 -0.98 | 0.00 0.25 | 2.56 2.38", "Al2 | 0.00 0.00 4.70 | 0.00 0.00 -0.17 | 0.00 0.00 | 2.58 2.58", "O10 | 0.78 -1.34 -0.67 | 0.04 -0.16 0.10 | 0.00 0.05 | -1.69 -1.73", "O11 | 0.77 1.35 -0.67 | 0.12 0.12 0.10 | 0.00 0.05 | -1.69 -1.73", "O12 | -1.55 -0.01 -0.67 | -0.16 0.05 0.10 | 0.00 0.05 | -1.69 -1.73"]}, "curves_in_HSE06": {"columns": "x | Q in u½Å | the cell's energy in eV above its own minimum, of Zn_Al–Cu_i(0) | of Zn_Al–Cu_i(-1). Brackets mark a point that the curve leaves out, as one charge's electrons are changing their state there or before it, and a dash one that wasn't obtained.", "points": ["-0.51 | -5.22 | 2.630 | (3.338)", "-0.39 | -4.01 | 1.430 | (2.186)", "-0.27 | -2.80 | 0.632 | (1.416)", "-0.16 | -1.61 | 0.191 | (0.985)", "0.00 | 0.00 | 0.000 | (0.779)", "0.11 | 1.13 | 0.074 | (0.814)", "0.22 | 2.27 | 0.261 | (0.915)", "0.33 | 3.40 | 0.517 | (0.980)", "0.44 | 4.53 | 0.801 | 0.910", "0.56 | 5.67 | 1.086 | 0.716", "0.67 | 6.80 | 1.359 | 0.473", "0.78 | 7.93 | 1.625 | 0.240", "0.89 | 9.07 | 1.909 | 0.067", "1.00 | 10.20 | 2.247 | 0.000", "1.16 | 11.88 | 2.928 | 0.180", "1.30 | 13.22 | 3.684 | 0.617", "1.44 | 14.67 | 4.751 | 1.401", "1.59 | 16.23 | 6.185 | 2.588"]}, "host_crystal": {"primitive_cell_Å": ["-4.7596 0.0000 0.0000", "2.3798 -4.1219 0.0000", "-2.3798 1.3740 4.3321"], "supercell_matrix": [[-2, -3, -1], [0, 2, -1], [3, 0, -1]], "nearest_image_Å": 12.7, "means_over_directions_in_r²SCAN": {"optical_permittivity": 3.1, "static_permittivity": 10.1, "mean_longitudinal_optical_phonon_meV": 108}, "masses_of_one_band_and_valley_in_HSE06": {"electron": {"density_of_states": 0.38, "harmonic_mean": 0.38}, "hole": {"density_of_states": 2.1, "harmonic_mean": 0.9}}}, "notes_on_the_results": {"notes_with_values_in_HSE06_unless_they_name_another_method": ["In Zn_Al–Cu_i(0) the parts have moved apart.", "In Zn_Al–Cu_i(-1), Zn has left its site.", "In Zn_Al–Cu_i(-1) the parts have moved apart.", "In HSE06, DD-r²SCAN, HISS and r²SCAN an atom moves by over 0.6 Å, so one straight vibration describes the change only roughly."]}, "run_times": ["HSE06 relaxation and search for lower electronic states in our DFT code, 3 runs (191 atoms): 19 to 23 s each on one H100.", "HSE06 in our DFT code: both charges' relaxations, the points of both curves, and the searches for lower electronic states (191 atoms): 232 s on one H100.", "HSE06 relaxation of the perfect supercell, and band edges in the primitive cell, in our DFT code (190 atoms): 22 s on one H200.", "HSE06 electron–phonon couplings with the band edges in our DFT code (191 atoms): 80 s on one H100.", "DD-r²SCAN in our DFT code: both charges' relaxations, the points of both curves, and the searches for lower electronic states (191 atoms): 258 s on one H100.", "DD-r²SCAN relaxation of the perfect supercell, and band edges in the primitive cell, in our DFT code (190 atoms): 14 s on one H200.", "HISS in our DFT code: both charges' relaxations, the points of both curves, and the searches for lower electronic states (191 atoms): 321 s on one H100.", "HISS relaxation of the perfect supercell, and band edges in the primitive cell, in our DFT code (190 atoms): 28 s on one H200.", "r²SCAN in our DFT code: both charges' relaxations, the points of both curves, and the searches for lower electronic states (191 atoms): 995 s on 32 vCPUs (AMD EPYC 9755).", "r²SCAN relaxation of the perfect supercell, and band edges in the primitive cell, in our DFT code (190 atoms): 12 s on 32 vCPUs (AMD EPYC)."]}